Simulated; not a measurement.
{"formula": "AuZr4N3", "space_group": "P6_3/mmc", "property": "relaxed structure and formation energy", "method": {"name": "r²SCAN", "program": "dft", "known_error": "On compounds other than oxides and halides in our tests, it missed measured formation enthalpies by 0.06 eV per atom and volumes by 1.6% on average. Its competing phases and elements may have used any of our builds. Put on one zero, their energies agreed within 0.13 meV per atom in nine of ten, but about one magnetic run in fifty ended in another state."}, "notes": ["A learned potential took the relaxation's first steps, and DFT finished it. No distortion of lower symmetry was looked for, except any that an order of spins or orbitals brings, so the crystal may be unstable against one.", "The values with spin–orbit coupling rest on a further run, with no atom moved. All the others leave it out.", "The hull is built from a list of measured and predicted phases of these elements, in the same method. Most of those were relaxed by a learned potential and then loosely by DFT, which in a few left the potential's cell as it was.", "In our tests the cohesive energies of 22 transition metals missed by 0.4 eV per atom on average, and a compound carries its elements' errors in proportion.", "The states at the Fermi level are averaged over about 0.1 eV.", "A label such as Zr1 counts that element's sites, in the structure's order.", "The formation energy is relative to fcc Au, ω-Zr (lower in r²SCAN than its usual form) and N₂ molecules.", "Our list of phases has no other structure of this formula, so none was compared."], "values": {"formation_energy_eV_per_atom": -1.563, "energy_above_hull_meV_per_atom": 74, "cohesive_energy_eV_per_atom": 6.63, "band_gap_eV": 0.0, "states_at_fermi_level_per_eV_per_atom": 0.38, "unenhanced_sommerfeld_coefficient_mJ_per_K2_per_mol_of_atoms": 0.89, "density_g_per_cm3": 8.8, "volume_Å3_per_atom": 14.24, "magnetic_order": "none", "formation_energy_with_spin_orbit_eV_per_atom": -1.571, "band_gap_with_spin_orbit_eV": 0.0, "states_at_fermi_level_with_spin_orbit_per_eV_per_atom": 0.37, "dimensions_of_bonding": 3, "is_polar": false, "nearest_neighbours_Å": {"Zr–N": 2.27, "Au–Zr": 2.95}, "neighbours": {"Au": "6 Zr at 2.95 Å and 6 Au at 3.27 Å [anticuboctahedron]", "Zr1": "3 N at 2.27 Å, 3 Au at 2.95 Å and 9 Zr (3 at 3.17 and 6 at 3.27 Å)", "Zr2": "6 N (3 at 2.28 and 3 at 2.32 Å) and 12 Zr (3 at 3.17, 6 at 3.27 and 3 at 3.29 Å) [ZrN₆ octahedron]", "N1": "6 Zr at 2.32 Å", "N2": "6 Zr (3 at 2.27 and 3 at 2.28 Å)"}, "lowest_mixture_of_other_formulas": [{"formula": "ZrN", "space_group": "P6_3/mmc", "share_of_atoms": 0.5, "formation_energy_eV_per_atom": -1.953, "structure_is_from": "our own calculations"}, {"formula": "Zr2AuN", "space_group": "Cmcm", "share_of_atoms": 0.5, "formation_energy_eV_per_atom": -1.321, "structure_is_from": "Alexandria"}], "energy_above_that_mixture_meV_per_atom": 74}, "structure": {"cell": {"a": 3.268, "c": 24.647}, "sites": [["Au", "2c", "1/3", "2/3", 0.25], ["Zr", "4e", 0, 0, 0.1582], ["Zr", "4f", "1/3", "2/3", 0.0547], ["N", "2a", 0, 0, 0], ["N", "4f", "1/3", "2/3", 0.6068]], "relaxed_in": "r²SCAN", "before_relaxation": {"source": "a calculated one from the Open Quantum Materials Database", "space_group": "P6_3/mmc", "cell": {"a": 3.275, "c": 24.766}, "sites": [["Au", "2c", "1/3", "2/3", 0.25], ["Zr", "4e", 0, 0, 0.1581], ["Zr", "4f", "1/3", "2/3", 0.0546], ["N", "2a", 0, 0, 0], ["N", "4f", "1/3", "2/3", 0.6074]]}}, "notes_on_the_results": {"notes": ["Through its 3 N, Zr1 shares edges with 3 Zr, and corners with 9 Zr (Zr–N–Zr 92 to 180°). Through its 6 N, Zr2 shares edges with 12 Zr, and corners with 6 Zr (Zr–N–Zr 180°). That count leaves out Au.", "The ZrN in the mixture lies 16 meV per atom below a measured form, which is in space group Fm-3m (COD 1538058).", "No lower state came from starting with parallel or opposed spins."]}, "run_times": {"relaxation_and_ground_state": ["The learned potential PET-MAD, first guess at the structure, which DFT may not use (16 atoms): 17 s on 4 vCPUs (AMD EPYC).", "r²SCAN single point, 9 runs (16 atoms): from 12 s (49 k-points, spin-polarised) to 41 s (242 k-points, spin-polarised, light settings) on 4 vCPUs (Intel Xeon), summing to 3.7 min.", "r²SCAN single point, 3 runs (spin-polarised, light settings): from 9 s (16 atoms, 242 k-points) to 31 s (32 atoms, 144 k-points) on 16 vCPUs, summing to 70 s.", "r²SCAN relaxation, 2 runs (16 atoms): 12 s (242 k-points, 5 steps) and 25 s (450 k-points, 4 steps) on 16 vCPUs (Intel Xeon).", "r²SCAN single point with band energies (16 atoms, 288 k-points, bands at 106 k-points): 9 s on 16 vCPUs (AMD EPYC).", "r²SCAN single point with density of states (16 atoms, 162 k-points, 1,296-point k-mesh for the density of states): 17 s on 16 vCPUs (Intel Xeon).", "r²SCAN+SOC single point with density of states (16 atoms, 162 k-points, 1,296-point k-mesh for the density of states): 30 s on 16 vCPUs (AMD EPYC).", "Together these used 59 vCPU-minutes."]}}